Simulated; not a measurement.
{"formula": "Mg3Rh2Cu", "space_group": "Cmmm", "property": "Bader charges", "method": {"name": "r²SCAN, with Bader's analysis of the density", "program": "our DFT code", "known_error": "In our tests on over 100 crystals, our DFT code's and VASP's mean charges of an element differed by 0.01 e in the median, and by about 0.3 e at most, in perchlorates, where our DFT code's match a calculation with all the electrons."}, "notes": ["A Bader charge is not an oxidation state: in a salt it's usually smaller, and in an alloy it also counts how the atoms share the space.", "Our own script averages the atoms' charges, and gives any maximum of the density on a bond between two like atoms of a non-metal or metalloid to those atoms.", "Electrons between the atoms, as in an electride, count as an atom's unless the density has a maximum there."], "structure": {"cell": {"a": 4.292, "b": 12.923, "c": 3.197}, "sites": [["Mg", "2a", 0, 0, 0], ["Mg", "4i", 0, 0.3279, 0], ["Rh", "4j", 0, 0.1596, 0.5], ["Cu", "2c", 0.5, 0, 0.5]], "relaxed_in": "r²SCAN", "starting_structure": "a calculated one from the Alexandria database"}, "values": {"mean_charges_e": {"Mg": 1.57, "Rh": -1.87, "Cu": -0.97}, "mean_basin_volumes_Å3": {"Mg": 5.3, "Rh": 26.3, "Cu": 20.2}}, "ground_state": {"method": "r²SCAN", "program": "our DFT code", "energy_above_hull_meV_per_atom": 0, "magnetic_order": "none"}, "run_times": {"this_property": ["Our DFT code, r²SCAN single point with Bader charges (6 atoms, 972 k-points): 20 s on 4 vCPUs (AMD EPYC)."]}}